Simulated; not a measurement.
{"formula": "Sm2Ti2O5S2", "space_group": "I4/mmm", "property": "dielectric response", "method": {"name": "r²SCAN perturbation theory, at 0 K", "program": "our DFT code", "known_error": "In our tests against measurements, in r²SCAN, electronic permittivities over 5, in transition metals' compounds, were typically 16% too high (12 crystals), and static ones over 40 were from 6 to 130% too high, the largest worst (8, mostly measured at room temperature); in oxides with 4f in the core, three electronic ones were within 7%."}, "notes": ["In our tests on crystals that have gaps under 1.5 eV and no Pb or Bi, the electronic permittivity was up to 40% off.", "The indices and the reflectance, at normal incidence, hold well below the gap and above the vibrations, and the polarisability is by Clausius and Mossotti's relation. A single permittivity is a mean over directions, and the single index and the reflectance follow from the mean electronic permittivity. The principal indices are listed lowest first, and the birefringence is their spread.", "Tensors have x along a and y in the plane of a and b, and a Born tensor is that of the atom at its site's listed position, with a row for each direction of the field. An element's sites are numbered in the structure's order.", "The listed frequencies are harmonic, at Γ and transverse, with each degenerate set given once. Stability away from Γ wasn't calculated.", "The remaining notes are on the crystal's structure and ground state.", "Sm is calculated as trivalent, with its 4f electrons held in the core, so their moment and levels are left out. Its PAW file is pslibrary's, regenerated with an added f projector that was set by agreement with VASP.", "Sm's empty 4f level may really lie below the conduction band, and narrow the gap.", "The gap in r²SCAN is typically 20 to 30% too narrow, by our tests."], "caution": "Some of these results are doubtful; see the notes after them.", "values": {"static_permittivity": 47.6, "electronic_permittivity": 6.2, "ionic_permittivity": 41.4, "refractive_index": 2.49, "principal_refractive_indices": [2.486, 2.486, 2.495], "birefringence": 0.008, "reflectance_below_the_gap": 0.182, "electronic_polarisability_Å3_per_formula_unit": 25.5, "static_permittivity_tensor": [[59.4, 0, 0], [0, 59.4, 0], [0, 0, 23.9]], "electronic_permittivity_tensor": [[6.18, 0, 0], [0, 6.18, 0], [0, 0, 6.22]], "born_charges_e": [{"site": "Sm", "mean": 3.8, "tensor": [[3.98, 0, 0], [0, 3.98, 0], [0, 0, 3.43]]}, {"site": "Ti", "mean": 6.6, "tensor": [[6.34, 0, 0], [0, 6.34, 0], [0, 0, 7.14]]}, {"site": "O1", "mean": -3.3, "tensor": [[-0.82, 0, 0], [0, -0.82, 0], [0, 0, -8.25]]}, {"site": "O2", "mean": -3.14, "tensor": [[-2.04, 0, 0], [0, -5.33, 0], [0, 0, -2.05]]}, {"site": "S", "mean": -2.47, "tensor": [[-2.54, 0, 0], [0, -2.54, 0], [0, 0, -2.34]]}], "infrared_active_frequencies_cm-1": [114, 174, 208, 215, 234, 244, 436, 500, 885], "permittivity_that_each_adds": [17.3, 1.92, 2.73, 14.7, 2.47, 0.21, 0.64, 0.78, 0.6], "other_optical_frequencies_cm-1": [63, 116, 131, 225, 270, 280, 295, 307, 356, 499, 578], "highest_polar_longitudinal_frequency_cm-1": 1026}, "structure": {"cell": {"a": 3.816, "c": 23.136}, "sites": [["Sm", "4e", 0, 0, 0.3344], ["Ti", "4e", 0, 0, 0.0776], ["O", "2a", 0, 0, 0], ["O", "8g", 0, 0.5, 0.0972], ["S", "4e", 0, 0, 0.2038]], "relaxed_in": "r²SCAN", "starting_structure": "a measured one from the Crystallography Open Database"}, "ground_state": {"method": "r²SCAN", "program": "our DFT code", "energy_above_hull_meV_per_atom": 0, "magnetic_order_without_4f_moments": "none"}, "notes_on_the_results": {"notes": ["The least direct gap is only 1.15 eV in r²SCAN, whose gaps are usually too narrow, so the electronic permittivity and the figures that grow with it may be too large. In our tests r²SCAN's ε∞ was 7% above measurement in GaAs, but 29% in Cu₂O, whose band edge has d states.", "Of the 41.4 that the ions add to the mean permittivity, 17.3 comes from the vibration at 114 cm⁻¹ (kinetic energy 69% Ti and 17% Sm) and 14.7 from that at 215 cm⁻¹ (80% O). The polar vibrations' mean frequency, weighted by what each adds and taken over inverse squares, is 150 cm⁻¹.", "The lowest optical vibration's kinetic energy is 67% Sm, 14% Ti and 11% O, and the highest one's 89% O and 10% Ti.", "The structure's symmetry forbids piezoelectricity."]}, "run_times": {"this_property": ["Our DFT code, r²SCAN DFPT Γ-point phonons, permittivity and Born charges with their ground state (11 atoms, 128 k-points, 512-point k-mesh for the field's response in a reduced basis, 1,536-point k-mesh for the sum of the electric susceptibility): 7.8 min on 16 vCPUs (AMD EPYC)."]}}